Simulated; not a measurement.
{"property": "capture of carriers at a defect's level", "host": "α-Al₂O₃", "formula": "Al2O3", "space_group": "R-3c", "defect": "F on a site of O next to Zr on a site of Al", "symbol": "F_O–Zr_Al", "level": "(-1/-2)", "series": ["Capture at the levels of F_O–Zr_Al in α-Al₂O₃", "Capture at the (-1/-2) level of F_O in α-Al₂O₃, alone and with a neighbouring defect", "Capture at the (-1/-2) level of Zr_Al in α-Al₂O₃, alone and with a neighbouring defect"], "method": "Every value is calculated by DFT, and not measured, in our plane-wave PAW DFT code. Each is under its method's name: the screened hybrid HSE06; DD-r²SCAN, which is r²SCAN with a share of 1/ε∞ = 0.322 of unscreened exact exchange; the middle-range hybrid HISS; or plain r²SCAN, whose gap is too narrow. The cell has 190 sites, on r²SCAN's lattice, with one mean-value k-point and smooth cutoffs centred on 510 eV (HSE06 and HISS) and 570 eV (DD-r²SCAN and r²SCAN). Each charge's start came from a search of many sites, shapes and spins in r²SCAN and HSE06, on an earlier build. HSE06 relaxed those starts. To find two states that a downhill path joins, one charge's structure is then given the other charge and relaxed. Each method relaxed both states at those spins, and followed each along the line through the minima, with closed shells kept unpolarised. Lower electronic states were searched for at both minima's structures, and not at the other points. The points take a looser SCF tolerance than the default, which moved a test's energy by under 0.2 meV. Where the carrier leaves its orbital on the defect, the difference of the two curves is extended as a straight line. Levels have Kumagai and Oba's correction (Phys. Rev. B 89, 195205), and count from that method's own band edges. The ions beyond the cell are added, as a second vibration that a point charge displaces, to the relaxation energies, Huang–Rhys factors, light, barriers and cross-sections. Cross-sections follow Alkauskas, Yan and Van de Walle (Phys. Rev. B 90, 075202), on each method's anharmonic curves. All take HSE06's electron–phonon coupling with the bands within 26 meV of the edge, uncorrected for the cell's charge, and a point charge's Sommerfeld factor at HSE06's harmonic mean mass. That analysis is by our own code. There is no spin–orbit coupling, dispersion term, vibrational entropy or narrowing of the gap by vibrations.", "lab_check": {"result": "This kind missed most of the marks that were set before it was compared with measurements. Only its levels passed. The figures are HSE06's, mostly for Si, Ge and GaN, and no gate oxide or silicon nitride was checked.", "levels": "Passed in HSE06 and DD-r²SCAN, and missed in the other two. 55 of 57 were found, and missed by 0.13 eV on average (10% of the gap), and by up to 0.67. DD-r²SCAN's missed by 0.13, HISS's by 0.18 and r²SCAN's by 0.28. Differences within a host missed by 0.14 eV, which is 90% of their mean size, though those over 0.2 eV had the right sign in 93% of pairs. The only three in oxides (Ga₂O₃ and ZnO) were all about 0.4 eV too shallow (34 to 71% of their depth). HSE06's gaps of GaN and AlN are 8% too narrow, and the other hybrids' 5 to 16% too wide. Oxides' gaps may be further off.", "relaxation_energies": "Missed. 20 were too large by 0.17 eV on average (53% of the measured mean), as an offset and not a factor, and the other hybrids' were larger still. In GaN about 0.07 eV of that comes from how the measured ones are defined. Changes within a host were good to 28%, and those over 0.1 eV had the right sign in 96% of pairs. Ten phonon energies were 37% too low, largely as they leave out the ions beyond the cell.", "light": "Missed. All 16 energies were too low, by 0.45 eV on average (17%; DD-r²SCAN's missed by 12% and HISS's by 11%) and by up to 1.3 in ZnO, though changes over 0.2 eV within a host all had the right sign. Ten widths in GaN were within 11% on average, but their order was unreliable.", "cross_sections": "Missed badly. 30 of 44 got a value. The 16 that release under three times their relaxation energy were off by a median factor of 10, and by up to 10⁵. The other 14 were off by a median factor of about 6,000, and by up to 10¹⁰ or more, nearly all too low, as were all 7 at attractive centres.", "barriers": "Missed. The cross-sections' own had a value for only 11, which missed by 0.02 eV on average, or as much as their size. Of the 16 classical barriers on the curves, 8 were under 0.1 eV, and the rest were 0.12 to 2.3 eV. So a high barrier or a small cross-section here doesn't show that the real capture is slow."}, "known_error": "A random sample, of 69 levels of 25 defects, was repeated in HSE06 in a cell about twice as large, at one k-point. In gaps over 2 eV the levels moved by 0.3% of the gap on average, the relaxation energies by 1.5% of their mean and the barriers by 5% of theirs. In narrower gaps those were 1.3%, 7% and 27%, the last mostly in a few cases. Cross-sections typically moved under twofold, but at worst by over 10⁵ (in Ge). By the later, fuller set of those repeats, about one in nine distances between the minima, and one in seven Huang–Rhys factors, moved by 10% or more. Searching 26 crossings in all coordinates changed their barriers by about 20% of their mean, and lowered 5 by over 0.1 eV. In a small cell, VASP's HSE06 repeated 172 sums of the two relaxation energies to 0.3% of their mean in the wider gaps, and to 0.5% in the narrower. In one more it ended in another electronic state, and was 55% higher. A barrier that rests on an extended curve is rough. Searching 61 defects again, with three times the random moves, found a lower state at 7 of their 183 stable charges (4%).", "definitions": "Q is the mass-weighted distance along the straight line from the higher charge's minimum (x = 0) to the lower's (x = 1). A charge's relaxation energy is its energy at the other's structure above its own minimum. Its phonon energy is from the cell's curvature along Q about that minimum, and its Huang–Rhys factor counts the phonons in its relaxation. A barrier on the curves is the least classical energy at which the two states meet, with the carrier at its band's edge. Tunnelling or a crossing off the line can make a real activation energy far lower, and a repulsive centre's field adds to it. Marcus's is (released − λ)²/4λ, for the mean relaxation energy λ, where the two are within twofold. A capture is inverted if it releases more than the final charge's relaxation energy. Light's energies are vertical ones, between the level and that band's edge. They're given where they lie in the gap and both charges keep the carrier on the defect, and don't show that it glows. A width is at half height, for a Gaussian. It takes one vibration along the line for all those in the cell, and so is narrower than they would give wherever soft and stiff ones both take part. A cross-section is for direct capture by many phonons alone, into one final structure, and is the coefficient over √(3kT/m), with the density-of-states mass. It leaves out capture through excited or hydrogen-like states, other vibrations, Auger capture and light, so a real one can be far larger. The carrier is taken to be in its band, though many oxides trap holes by themselves. A host's atom between the sites, with an empty site beside it, has sometimes just swung aside by about 1 Å, with its bonds whole. A small v is a vacancy.", "notes_with_values_in_HSE06_unless_they_name_another_method": ["Some of these results are doubtful; see the notes after them."], "band_gap_eV": {"HSE06": 8.11, "DD-r²SCAN": 10.15, "HISS": 9.45, "r²SCAN": 7.15}, "level_above_valence_band_eV": {"HSE06": 7.06, "DD-r²SCAN": 8.32, "HISS": 7.84, "r²SCAN": 6.33}, "distance_between_the_minima_u½Å": {"HSE06": 2.55, "DD-r²SCAN": 3.12, "HISS": 3.06, "r²SCAN": 2.1}, "longest_move_of_an_atom_Å": {"HSE06": 0.34, "DD-r²SCAN": 0.42, "HISS": 0.41, "r²SCAN": 0.27}, "part_of_each_relaxation_energy_from_ions_beyond_the_cell_eV": 0.39, "states": [{"charge": -1, "net_spin_μB": 1, "structure_in_HSE06": "One Zr lies 0.33 Å from a 6-fold site of Al, with 5 O at 2.06 to 2.37 Å and 1 F at 2.11 Å. One F lies between the sites, with 1 Al at 1.72 Å, 1 Zr at 2.11 Å and 2 O at 2.23 to 2.24 Å. A 4-fold site of O is empty, 1.53 Å from the Zr and 1.36 Å from the F. Those two atoms are 2.11 Å apart.", "relaxation_energy_eV": {"HSE06": 1.25, "DD-r²SCAN": 1.33, "HISS": 1.34, "r²SCAN": 1.2}, "phonon_energy_meV": {"HSE06": 31, "DD-r²SCAN": 29, "HISS": 29, "r²SCAN": 37}, "Huang_Rhys_factor": {"HSE06": 31.0, "DD-r²SCAN": 36.0, "HISS": 36.0, "r²SCAN": 26.0}}, {"charge": -2, "net_spin_μB": 0, "structure_in_HSE06": "One Zr lies 0.40 Å from a 6-fold site of Al, with 5 O at 2.09 to 2.46 Å, 1 F at 2.20 Å and 1 Al at 2.60 Å. One F lies between the sites, with 2 Al at 1.81 to 1.93 Å, 5 O at 2.16 to 2.36 Å and 1 Zr at 2.20 Å. A 4-fold site of O is empty, 1.45 Å from the Zr and 1.66 Å from the F. Those two atoms are 2.20 Å apart.", "relaxation_energy_eV": {"HSE06": 1.45, "DD-r²SCAN": 1.63, "HISS": 1.64, "r²SCAN": 1.32}, "phonon_energy_meV": {"HSE06": 44, "DD-r²SCAN": 42, "HISS": 43, "r²SCAN": 47}, "Huang_Rhys_factor": {"HSE06": 28.0, "DD-r²SCAN": 33.0, "HISS": 33.0, "r²SCAN": 23.0}}], "electron_capture": {"reaction": "F_O–Zr_Al(-1) + e⁻ → F_O–Zr_Al(-2)", "centre": "repulsive", "energy_released_eV": {"HSE06": 1.06, "DD-r²SCAN": 1.83, "HISS": 1.6, "r²SCAN": 0.82}, "barrier_on_the_curves_eV": {"HSE06": 0.03, "DD-r²SCAN": 0.01, "HISS": 0.0, "r²SCAN": 0.05}, "Marcus's_barrier_eV": {"HSE06": 0.02, "DD-r²SCAN": 0.02, "HISS": 0.0, "r²SCAN": 0.04}, "emitted_light_eV": {"DD-r²SCAN": 0.2}, "absorbed_light_that_frees_the_carrier_eV": {"HSE06": 2.3, "DD-r²SCAN": 3.16, "HISS": 2.94, "r²SCAN": 2.02}, "direct_multiphonon_cross_section_at_300_K_cm²": {"HSE06": 2.6e-18, "DD-r²SCAN": 8.8e-18, "HISS": 1e-17, "r²SCAN": 9.4e-19}, "its_range_among_the_hybrids_in_decades": 0.6, "in_HSE06": {"coupling_eV_per_u½Å": 0.0096, "coupling_taken_at": "F_O–Zr_Al(-2)", "Sommerfeld_factor_at_300_K": 0.011, "coefficient_at_300_K_cm³_per_s": 4.9e-11, "cross_section_cm²": {"150 K": 6.9e-19, "450 K": 4.6e-18}, "its_activation_energy_near_300_K_eV": 0.04}}, "hole_capture": {"reaction": "F_O–Zr_Al(-2) + h⁺ → F_O–Zr_Al(-1)", "centre": "attractive", "energy_released_eV": {"HSE06": 7.06, "DD-r²SCAN": 8.32, "HISS": 7.84, "r²SCAN": 6.33}, "barrier_on_the_curves_eV": {"HSE06": "over 2.5", "DD-r²SCAN": "over 2.5", "HISS": "over 2.5", "r²SCAN": "over 2.5"}, "Marcus's_barrier_eV": {"HSE06": "over 2.5", "DD-r²SCAN": "over 2.5", "HISS": "over 2.5", "r²SCAN": "over 2.5"}, "emitted_light_eV": {"HSE06": 5.81, "DD-r²SCAN": 6.99, "HISS": 6.51, "r²SCAN": 5.13}, "its_width_at_0_K_eV": {"HSE06": 0.62, "DD-r²SCAN": 0.61, "HISS": 0.61, "r²SCAN": 0.64}, "absorbed_light_that_frees_the_carrier_eV": {"DD-r²SCAN": 9.94}, "doubts_on_the_cross_section": "In HSE06 the capture releases over three times its relaxation energy, where one vibration gives far too little, and other routes usually take over. An attractive centre often captures much faster through its hydrogen-like states.", "direct_multiphonon_cross_section_at_300_K_cm²": {"HSE06": "under 1e-24", "DD-r²SCAN": "under 1e-24", "HISS": "under 1e-24", "r²SCAN": "under 1e-24"}, "in_HSE06": {"coupling_eV_per_u½Å": 0.0009, "coupling_taken_at": "F_O–Zr_Al(-1)", "Sommerfeld_factor_at_300_K": 31.0}}, "agreement_between_methods": {"the_level_lies": {"in the gap's upper half": "HSE06, DD-r²SCAN, HISS and r²SCAN"}, "the_lower_barrier_on_the_curves_is": {"the electron's": "HSE06, DD-r²SCAN, HISS and r²SCAN"}, "the_electron's_capture_is": {"not inverted": "HSE06, HISS and r²SCAN", "inverted": "DD-r²SCAN"}, "the_hole's_capture_is": {"inverted": "HSE06, DD-r²SCAN, HISS and r²SCAN"}, "range_of_λ_among_the_hybrids_as_percent_of_its_mean": 10}, "atoms_in_HSE06": {"orbital_that_takes_the_carrier": "By Löwdin's projections at x = 0.5 and one k-point, which can make like atoms differ, it has 61% on Zr1 (mostly d), 9% on Al3 (mostly p) and 8% on Al1 (mostly p), and 1% on the half of the atoms that is furthest from the defect.", "bonds_and_near_distances_that_change_most_Å_from_-1_to_-2": ["Al4–F1 2.333 → 1.933", "Al1–O11 1.882 → 2.065", "O10–Al1 1.983 → 2.091", "Al1–O9 1.957 → 2.048", "Al1–F1 1.723 → 1.813", "O8–Zr1 2.373 → 2.459"], "columns": "atom | place at x = 0, in Å from the defect's middle | move to x = 1, in Å | moments at x = 0 and 1, in μB | Bader charges likewise", "nearest_atoms": ["Zr1 | 0.25 1.10 -0.21 | -0.03 -0.09 0.00 | 0.59 0.00 | 1.67 1.27", "F1 | 0.23 -1.01 -0.24 | 0.08 -0.15 -0.29 | 0.05 0.00 | -0.94 -0.95", "Al1 | 0.51 -1.57 1.36 | -0.08 0.19 -0.10 | 0.05 0.00 | 2.58 2.10", "Al2 | -1.85 -0.04 1.70 | 0.04 -0.06 -0.02 | 0.03 0.00 | 1.83 1.95", "O1 | -0.40 2.92 0.49 | 0.02 -0.03 0.00 | 0.01 0.00 | -1.64 -1.65", "Al3 | -2.06 -0.08 -0.88 | 0.02 -0.01 -0.04 | 0.06 0.00 | 2.47 2.42", "O2 | 2.25 1.10 0.51 | 0.02 0.01 0.02 | 0.03 0.00 | -1.66 -1.68", "O3 | -1.12 1.26 -1.85 | 0.00 0.01 -0.06 | 0.04 0.00 | -1.67 -1.68", "O4 | 1.30 0.07 -1.88 | 0.05 0.07 -0.04 | 0.00 0.00 | -1.65 -1.64", "O5 | 2.28 -1.42 0.56 | -0.01 0.03 -0.01 | 0.00 0.00 | -1.71 -1.72", "O6 | -1.30 -1.58 -1.80 | -0.07 -0.02 -0.05 | 0.00 0.00 | -1.72 -1.72", "O7 | -0.32 -3.08 0.52 | -0.02 0.03 0.00 | 0.00 0.00 | -1.72 -1.72", "Al4 | 0.43 -1.44 -2.53 | -0.01 0.02 0.08 | 0.00 0.00 | 2.59 2.60", "O8 | 1.15 2.62 -1.78 | 0.01 0.01 -0.01 | 0.01 0.00 | -1.68 -1.69", "O9 | -0.99 -1.49 2.62 | -0.03 -0.01 0.08 | 0.01 0.00 | -1.76 -1.76", "O10 | 1.21 -0.23 2.65 | 0.07 0.02 0.12 | 0.04 0.00 | -1.75 -1.75", "O11 | 1.18 -2.77 2.65 | -0.01 0.04 -0.01 | 0.00 0.00 | -1.73 -1.73"]}, "curves_in_HSE06": {"columns": "x | Q in u½Å | the cell's energy in eV above its own minimum, of F_O–Zr_Al(-1) | of F_O–Zr_Al(-2). Brackets mark a point that the curve leaves out, as one charge's electrons are changing their state there or before it, and a dash one that wasn't obtained.", "points": ["-1.57 | -4.01 | 2.638 | –", "-1.22 | -3.12 | 1.444 | (3.686)", "-0.86 | -2.19 | 0.645 | (2.740)", "-0.43 | -1.10 | 0.145 | 1.852", "0.00 | 0.00 | 0.000 | 1.055", "0.25 | 0.64 | 0.047 | 0.647", "0.50 | 1.27 | 0.193 | 0.313", "0.75 | 1.91 | 0.452 | 0.085", "1.00 | 2.55 | 0.851 | 0.000", "1.33 | 3.38 | 1.648 | 0.180", "1.58 | 4.04 | 2.573 | 0.639", "1.83 | 4.67 | 3.815 | 1.446", "2.06 | 5.26 | 5.421 | 2.659"]}, "host_crystal": {"primitive_cell_Å": ["-4.7596 0.0000 0.0000", "2.3798 -4.1219 0.0000", "-2.3798 1.3740 4.3321"], "supercell_matrix": [[-2, -3, -1], [0, 2, -1], [3, 0, -1]], "nearest_image_Å": 12.7, "means_over_directions_in_r²SCAN": {"optical_permittivity": 3.1, "static_permittivity": 10.1, "mean_longitudinal_optical_phonon_meV": 108}, "masses_of_one_band_and_valley_in_HSE06": {"electron": {"density_of_states": 0.38, "harmonic_mean": 0.38}, "hole": {"density_of_states": 2.1, "harmonic_mean": 0.9}}}, "notes_on_the_results": {"notes_with_values_in_HSE06_unless_they_name_another_method": ["In F_O–Zr_Al(-1), F has left its site.", "In F_O–Zr_Al(-2), F has left its site.", "At the other charge's structure F_O–Zr_Al(-2) has a lower electronic state than the one whose values are given: by 0.19 eV in DD-r²SCAN (net spin 2 μB) and 0.10 eV in HISS (net spin 2 μB)."]}, "run_times": ["HSE06 relaxation and search for lower electronic states in our DFT code, 3 runs (190 atoms): 24 to 42 s each on one H100.", "HSE06 in our DFT code: both charges' relaxations, the points of both curves, and the searches for lower electronic states (190 atoms): 167 s on one H100.", "HSE06 relaxation of the perfect supercell, and band edges in the primitive cell, in our DFT code (190 atoms): 22 s on one H200.", "HSE06 electron–phonon couplings with the band edges in our DFT code (190 atoms): 109 s on one H100.", "DD-r²SCAN in our DFT code: both charges' relaxations, the points of both curves, and the searches for lower electronic states (190 atoms): 301 s on one H100.", "DD-r²SCAN relaxation of the perfect supercell, and band edges in the primitive cell, in our DFT code (190 atoms): 15 s on one H100.", "HISS in our DFT code: both charges' relaxations, the points of both curves, and the searches for lower electronic states (190 atoms): 268 s on one H100.", "HISS relaxation of the perfect supercell, and band edges in the primitive cell, in our DFT code (190 atoms): 28 s on one H200.", "r²SCAN in our DFT code: both charges' relaxations, the points of both curves, and the searches for lower electronic states (190 atoms): 803 s on 32 vCPUs (AMD EPYC 9755).", "r²SCAN relaxation of the perfect supercell, and band edges in the primitive cell, in our DFT code (190 atoms): 20 s on 32 vCPUs (Intel Xeon)."]}